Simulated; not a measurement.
{"formula": "CuCdCl4·4H2O", "space_group": "P-1", "property": "Bader charges", "method": {"name": "r²SCAN+U+rVV10 (U = 3 eV on Cu), with Bader's analysis of the density", "program": "our DFT code", "known_error": "In our tests on over 100 crystals, our DFT code's and VASP's mean charges of an element differed by 0.01 e in the median, and by about 0.3 e at most, in perchlorates, where our DFT code's match a calculation with all the electrons."}, "notes": ["A Bader charge is not an oxidation state: in a salt it's usually smaller, and in an alloy it also counts how the atoms share the space.", "Our own script averages the atoms' charges, and gives any maximum of the density on a bond between two like atoms of a non-metal or metalloid to those atoms.", "The remaining notes are on the crystal's structure and ground state.", "In our tests on ten oxides and oxychlorides of divalent Cu, the gap in r²SCAN with a U missed measured ones by 0.4 eV on average, and was from 1.0 too narrow to 0.4 too wide.", "r²SCAN+U+rVV10 can choose the wrong magnetic order, or give one to a crystal that really has none."], "caution": "The crystal's structure or ground state is in some doubt; see the notes after the results.", "structure": {"cell": {"a": 3.854, "b": 6.957, "c": 8.572, "alpha": 88.07, "beta": 83.41, "gamma": 74.74}, "sites": [["Cu", "1a", 0, 0, 0], ["Cd", "1f", 0.5, 0, 0.5], ["O", "2i", 0.1294, 0.7186, 0.9548], ["O", "2i", 0.2676, 0.4943, 0.2092], ["H", "2i", 0.1091, 0.4101, 0.245], ["H", "2i", 0.1539, 0.64, 0.0538], ["H", "2i", 0.3546, 0.6635, 0.8853], ["H", "2i", 0.278, 0.5692, 0.302], ["Cl", "2i", 0.1276, 0.7371, 0.5304], ["Cl", "2i", 0.4378, 0.0601, 0.8066]], "relaxed_in": "r²SCAN+U+rVV10 (U = 3 eV on Cu)", "starting_structure": "a measured one from the Crystallography Open Database"}, "values": {"mean_charges_e": {"Cu": 1.18, "Cd": 1.23, "O": -1.23, "H": 0.64, "Cl": -0.64}, "mean_basin_volumes_Å3": {"Cu": 10.4, "Cd": 15.8, "O": 16.5, "H": 1.8, "Cl": 28.4}}, "ground_state": {"method": "r²SCAN+U+rVV10", "program": "our DFT code", "energy_above_hull_meV_per_atom": 0, "magnetic_order": "ferromagnetic", "kind_of_order_is_decided_in_this_method": false}, "notes_on_the_results": {"notes": ["The remaining notes are on the crystal's structure and ground state.", "The magnetic order is undecided, since the lowest states are too close to rank with confidence.", "The gap depends on the order: in r²SCAN+U+rVV10 and on the same k-points, another state, with opposed spins and no net moment, has a gap that is 0.07 eV wider."]}, "run_times": {"this_property": ["Our DFT code, r²SCAN+U+rVV10 single point with Bader charges (18 atoms, 192 k-points, spin-polarised): 42 s on 16 vCPUs (AMD EPYC)."]}}